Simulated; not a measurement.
{"formula": "Ba2NiNpS5", "space_group": "Cmc2_1", "property": "Mössbauer parameters", "of": {"nucleus": "237Np"}, "method": {"name": "r²SCAN+rVV10", "program": "dft", "known_error": "In our tests its isomer shifts missed 6 measured ones by 6 mm/s on average, of a range of 92."}, "notes": ["The parameters are for atoms at rest. They are calculated with harder PAW data than usual. Velocities are for the γ ray of 59.54 keV. The coupling is eQVzz, for the ground level's tabulated quadrupole moment Q of +3886 mb (Stone, IAEA, INDC(NDS)-0833, 2021).", "The isomer shift is against NpAl₂, from the density at the nucleus by a straight line that is fitted to the measured shifts of 6 sites. So few sites, of which only one is in a metal, make the known error itself unsure. The one of Np(VI) was missed by 16 mm/s when it was left out of the fit. We haven't compared this nucleus's calculated couplings with measured ones.", "Spin–orbit coupling is left out, which can move the gradients at and beside Np. In our tests it moved some heavy elements' by next to nothing, and Bi's in Bi₂Se₃ by over half.", "The gradients are those of the magnetic state, whose order, uneven filling of the orbitals or slight distortion can give a site a gradient or an asymmetry that the structure's symmetry forbids.", "The remaining notes are on the crystal's structure and ground state.", "A partly filled 5f shell has several states in r²SCAN, and a calculation can end in one that is up to 0.1 eV per atom above the lowest, with another gap and another ranking of the magnetic orders.", "The ground state's moments on neptunium are the spins alone, without the orbital moments that spin–orbit coupling brings. The real moments on neptunium, and their order, may be quite different, or they may vanish.", "r²SCAN puts the filled 5f levels of neptunium too high and the empty ones too low, so the real gap may be much wider than r²SCAN's.", "r²SCAN+rVV10 can choose the wrong magnetic order, or give one to a crystal that really has none."], "caution": "The crystal's structure or ground state is in some doubt; see the notes after the results.", "values": {"sites": {"Np": {"isomer_shift_mm_per_s": -2, "quadrupole_coupling_mm_per_s": null}}}, "structure": {"cell": {"a": 4.16, "b": 17.379, "c": 12.726}, "sites": [["Ba", "4a", 0, 0.1222, 0], ["Ba", "4a", 0, 0.1155, 0.3584], ["Ni", "4a", 0, 0.4436, 0.0978], ["Np", "4a", 0, 0.1933, 0.6884], ["S", "4a", 0, 0.039, 0.6705], ["S", "4a", 0, 0.3148, 0.0457], ["S", "4a", 0, 0.3025, 0.3279], ["S", "4a", 0, 0.3433, 0.6798], ["S", "4a", 0, 0.5004, 0.9394]], "relaxed_in": "r²SCAN+rVV10", "starting_structure": "a calculated one from the Alexandria database"}, "ground_state": {"method": "r²SCAN+rVV10", "program": "dft", "energy_above_hull_meV_per_atom": 27, "magnetic_order": "antiferromagnetic"}, "notes_on_the_results": {"notes": ["At Np the calculation gives a quadrupole coupling eQVzz of +34.36 mm/s, from Vzz = +17.6 at 73° to its shortest bond (to S) and η = 0.31, with Vzz in 10²¹ V/m².", "No quadrupole coupling is given as a value, since the f shell may be partly filled, and this calculation can't be relied on for which of its orbitals are filled.", "No hyperfine field is given, since at Np it usually comes mostly from the 5f electrons' orbital moment, which needs spin–orbit coupling.", "The remaining notes are on the crystal's structure and ground state.", "The ground state's band edges weren't searched for again with spin–orbit coupling, so its gap with that may be too wide."]}, "run_times": {"this_property": ["r²SCAN+rVV10 single point with electric field gradients (36 atoms, 72 k-points, spin-polarised, 800 eV cutoff): 40 min on 32 vCPUs (Intel Xeon)."]}}